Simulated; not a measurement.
{"formula": "CaNb2O3(PO4)2", "space_group": "C2/c", "property": "quasiparticle band gap", "method": {"name": "G₀W₀ from r²SCAN, without phonons or spin–orbit coupling, but for the values that name the coupling", "program": "dft", "known_error": "In our tests on 47 oxides of early transition metals, G₀W₀ from r²SCAN was nearly always too wide: by 0.3 eV on average against ten band gaps, and by 1.2 against 37 edges of absorption. With Ti, V or Cr that is probably partly because our basis is incomplete."}, "notes": ["For the gap with spin–orbit coupling, each band edge is moved as the coupling moves it in r²SCAN.", "Excitons absorb light below this gap: by some tens of meV in a covalent semiconductor, by up to several tenths of an eV in an oxide, and by 1 to 4 eV where molecular ions or separate groups, such as NO₂⁻ or VO₄³⁻, hold them.", "The DFT code gives the quasiparticle levels, and our own scripts extrapolate them in plane waves and k-points and interpolate them onto a denser mesh of k-points.", "Coordinates of k are in the reciprocal axes of the conventional cell."], "structure": {"cell": {"a": 14.952, "b": 10.811, "c": 5.231, "beta": 93.72}, "sites": [["Ca", "4e", 0, 0.106, 0.25], ["Nb", "8f", 0.1246, 0.3804, 0.2377], ["P", "8f", 0.1476, 0.1671, 0.7452], ["O", "4e", 0, 0.3327, 0.25], ["O", "8f", 0.0842, 0.0689, 0.6342], ["O", "8f", 0.1117, 0.4751, 0.9267], ["O", "8f", 0.1191, 0.2141, 0.006], ["O", "8f", 0.1495, 0.2752, 0.5526], ["O", "8f", 0.2439, 0.1155, 0.7862]], "relaxed_in": "r²SCAN", "starting_structure": "a calculated one from the Materials Project"}, "values": {"band_gap_eV": 4.82, "gap_type": "indirect, but nearly direct", "valence_top_at": "Γ", "conduction_bottom_at": "zone-boundary point k = (1, 0, 0)", "least_direct_gap_eV": 4.85, "least_direct_gap_at": "Γ", "numerical_error_eV": 0.07, "quasiparticle_weight_at_valence_top": 0.75, "quasiparticle_weight_at_conduction_bottom": 0.78, "gap_between_the_same_states_in_r²SCAN_eV": 3.11, "gap_between_the_same_states_with_bare_exchange_eV": 13.9, "band_gap_with_spin_orbit_eV": 4.82, "least_direct_gap_with_spin_orbit_eV": 4.84}, "ground_state": {"method": "r²SCAN", "program": "dft", "energy_above_hull_meV_per_atom": 0, "band_gap_eV": 3.11, "magnetic_order": "none"}, "notes_on_the_results": {"notes": ["Other k-points, in another valley or along a flat band, lie so near an edge in energy that whether the gap is direct is too close to tell. Taken at face value, the conduction band is 0.03 eV higher at the zone-boundary point k = (0.5, 0.5, 0) than at the zone-boundary point k = (1, 0, 0).", "On 18 k-points, with the screening and the empty bands cut off at 100 eV, G₀W₀'s gap is an unconverged 4.59 eV. Extrapolating the mesh, from 9 and 18 points, changes that by −0.01 eV. Extrapolating the basis, by runs with harder PAW files and cutoffs of up to 260 eV on a coarser mesh, and by a remainder that is fitted to higher cutoffs in small cells, changes it by +0.24 eV. An edge lies between the mesh's points, where the correction is interpolated. The numerical error is about ±0.07 eV, mostly from the basis.", "Spin–orbit coupling changes r²SCAN's gap by under 0.02 eV."]}, "run_times": {"this_property": ["G₀W₀@r²SCAN quasiparticle energies with their ground state, 2 runs (32 atoms): 19 s (9 k-points, 1,070 bands, 100 eV screening cutoff) and 49 s (2 k-points, 2,142 bands, 165 eV screening cutoff) on 16 vCPUs (AMD EPYC).", "G₀W₀@r²SCAN quasiparticle energies with their ground state, 2 runs (32 atoms): 35 s (18 k-points, 1,070 bands, 100 eV screening cutoff) and 82 s (2 k-points, 4,128 bands, 260 eV screening cutoff) on 60 vCPUs.", "G₀W₀@r²SCAN quasiparticle energies with their ground state, 2 runs (32 atoms, 2 k-points): 30 s (1,070 bands, 100 eV screening cutoff) and 53 s (1,143 bands, 105 eV screening cutoff) on 4 vCPUs (AMD EPYC).", "r²SCAN single point with band energies (32 atoms, 30 k-points, bands at 8 k-points): 8 s on 16 vCPUs (Intel Xeon).", "r²SCAN+SOC single point with band energies (32 atoms, 30 k-points, with a search for the band edges over many further k-points): 28 s on 16 vCPUs (Intel Xeon).", "Together these used 2.5 vCPU-hours."]}}